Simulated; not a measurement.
{"formula": "La5MgSn3", "space_group": "P6_3/mcm", "property": "a calculation that gave no result", "of": {"calculation": "magnetocrystalline anisotropy", "settings": {"functional": "r2SCAN", "self-consistent": false}}, "method": {"name": "magnetocrystalline anisotropy, for the crystal as relaxed in r²SCAN", "program": "dft"}, "notes": ["The remaining notes are on the crystal's structure and ground state.", "r²SCAN can give a metal moments that are too large, or that the real one lacks, and can choose the wrong order."], "structure": {"cell": {"a": 9.832, "c": 6.861}, "sites": [["La", "4d", "1/3", "2/3", 0], ["La", "6g", 0.2986, 0, 0.25], ["Mg", "2b", 0, 0, 0], ["Sn", "6g", 0.6395, 0, 0.25]], "relaxed_in": "r²SCAN", "starting_structure": "a calculated one from the Alexandria database"}, "ground_state": {"method": "r²SCAN", "program": "dft", "energy_above_hull_meV_per_atom": 35, "magnetic_order": "ferromagnetic"}, "notes_on_the_results": {"notes": ["The anisotropy is not settled, since the spins' response to spin–orbit coupling could not be solved."]}, "run_times": {"this_calculation": ["r²SCAN single point with force-theorem magnetic anisotropy, stopped by an error (18 atoms, 96 k-points, spin-polarised): 1.9 min on 16 vCPUs (AMD EPYC)."]}}